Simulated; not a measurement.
{"formula": "TlAgBiBr6", "space_group": "P-31c", "property": "plasma frequency and Fermi velocity", "method": {"name": "r²SCAN+rVV10", "program": "The DFT code and BoltzTraP2 26.3.1", "known_error": "In our tests on 28 metals, its plasma frequencies missed the measured ones by 13% in the median and were mostly too high, most of all in the magnets Fe and FeSn, at 1.7 and 2.6 times the measured."}, "notes": ["BoltzTraP2 interpolated the bands from 6656 irreducible k-points. The sums over the Fermi surface are at 300 K, without spin–orbit coupling. The plasma frequency is Drude's, unscreened. All electrons are taken to have one mean free path λ, which isn't calculated. Correlations that make electrons heavier are left out."], "caution": "The crystal's structure or ground state is in some doubt; see the notes after the results.", "structure": {"cell": {"a": 7.135, "c": 13.326}, "sites": [["Tl", "2b", 0, 0, 0], ["Ag", "2c", "1/3", "2/3", 0.25], ["Bi", "2d", "2/3", "1/3", 0.25], ["Br", "12i", 0.0083, 0.3548, 0.1285]], "relaxed_in": "r²SCAN+rVV10", "starting_structure": "a calculated one from the Alexandria database"}, "values": {"plasma_frequency_eV": 1.44, "rms_fermi_velocity_1e5_m_per_s": 1.96, "resistivity_times_mean_free_path_1e-16_ohm_m2": 51.1, "lowest_plasma_frequency_eV": 1.36, "highest_plasma_frequency_eV": 1.57, "resistivity_times_mean_free_path_along_best_axis_1e-16_ohm_m2": 44.6, "resistivity_times_mean_free_path_along_worst_axis_1e-16_ohm_m2": 55.1}, "ground_state": {"method": "r²SCAN+rVV10", "program": "dft", "energy_above_hull_meV_per_atom": 54, "magnetic_order": "none"}, "notes_on_the_results": {"notes": ["The plasma frequency is 1.36 eV in the ab plane and 1.57 along c, with a root mean square of 1.44. On their own k-mesh, these sums have 0.67 states per eV and atom at the Fermi level.", "The resistivity times λ is 55.1 × 10⁻¹⁶ Ω m² in the ab plane and 44.6 along c, with a harmonic mean of 51.1.", "The remaining notes are on the crystal's structure and ground state.", "In our runs, under 1% of the halogen-rich crystals that began from a measured structure were metals without moments. So the real crystal may distort, split its valences or take moments, and have a gap, though HSE06 seldom opened one in such a metal's own structure."]}, "run_times": {"this_property": ["r²SCAN+rVV10 single point with band energies, 33 runs (18 atoms, 75 k-points): from 7 s (bands at 50 k-points) to 2.0 min (bands at 444 k-points) on 16 vCPUs, summing to 26 min.", "BoltzTraP2, band interpolation and Boltzmann transport, 6 runs (18 atoms, 4 bands): from 2 s (28 irreducible k-points) to 31 s (2,340 irreducible k-points) on 4 vCPUs (AMD EPYC), summing to 47 s.", "BoltzTraP2, band interpolation and Boltzmann transport (18 atoms, 4 bands, 6,656 irreducible k-points): 2.9 min on 32 vCPUs (AMD EPYC).", "Together these used 8.6 vCPU-hours."]}}